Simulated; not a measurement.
{"fragment": "Hf(cyclo[C(CH2)CHCHCHCH])(MeCp)", "formula": "HfC12H13", "abbreviations": {"MeCp": "methylcyclopentadienyl, C6H7"}, "face": "HfN(100)", "about": "Part of a network of reactions for the thermal atomic layer deposition of HfN on itself. The slab was cut from the crystal at rev-vdW-DF2's lattice (a = 4.529 Å), and is 6.9 Å thick, with its lowest 50% of atoms held and Hf and N outermost. In rev-vdW-DF2 it had the lowest surface energy of 6 endings with the film's own formula, of 6 low-index faces that aren't polar, each in its smallest cell. In rev-vdW-DF2's tests of this slab with Cl, CO and an adatom, a finer k-mesh than the energies' moved an energy of adsorption by up to 0.02 eV (1.1%), a wider cell (where the site was the same) by 0.01 eV (0.6%), and more held layers by 0.07 eV (3.0%), where the percentages are of those energies' mean size. Its low work function can bring the program's warning of density in the vacuum, but 7.5 Å more vacuum moved the energies of NH₃, NH₂ and Br by at most 0.001 eV (0.1% of their binding). Vibrations are taken on a rigid slab, so by the reduced mass the stretch of a bond to one of its N, other than H's, can be a quarter or more too low.", "method": "Plane-wave PAW DFT. rev-vdW-DF2 made the structures and vibrations, from starts that learned potentials proposed, and r²SCAN+rVV10, optB88-vdW and RPBE are single points on those structures. optB88-vdW is close kin to rev-vdW-DF2, so their agreement shows little, and RPBE has no dispersion, so it binds large fragments too weakly. A star marks what is adsorbed. Each fragment is alone in its cell on a clean face, where a film that grows is crowded and rough. Energies are electronic, with no zero-point energy unless they say so. The slab is Hf60N60, with its lowest 60 atoms held, in a cell of 1.54 nm² by 25 Å, with a dipole correction. Its k-mesh is 2×2 shifted for structures and 3×3 shifted for energies, which are extrapolated from a Gaussian smearing of 0.2 eV. Each energy had a search for lower electronic states. rev-vdW-DF2's also tested for a magnet, and the other methods have spin only where it found one. Free molecules and solids were relaxed in rev-vdW-DF2 too, in cells and meshes of their own, and each method has one cutoff for them and the slab. Atoms count as bonded within 1.22 times the sum of their covalent radii plus 0.1 Å, and hollows of different stacking aren't told apart. Wavenumbers are with the slab held still, so by the reduced mass the stretch of a bond to one of its atoms is too low, by up to about half where that atom is much the lighter.", "search": "The learned potential PET-MAD relaxed 112 starts, which were made by docking it at random sites. It then tried 96 changes to the lowest. Another learned potential relaxed 144 more starts. DFT relaxed 5 of the proposed structures. Its state came from none of those searches' starts, but from a second search or a saddle's descent.", "known_errors": ["Against 9 binding energies of H, O and small molecules on Ru, Rh and Ir, derived from measurements, the mean absolute error was 0.33 eV (29% of the mean size) in rev-vdW-DF2, 0.49 (43%) in r²SCAN+rVV10, 0.33 (29%) in optB88-vdW and 0.29 (25%) in RPBE. In rev-vdW-DF2, all of them were too strong. RPBE's error is mostly that of NH₃ and two alkanes, which it binds too weakly or not at all. In rev-vdW-DF2, 7 differences between them of over 0.2 eV (0.61 on average) were 25% off, and 100% had the right sign. So rev-vdW-DF2 missed our pass mark (0.2 eV and 25%, with differences under 50% off and 85% right in sign). Trends between faces are barely tested. No measured case had a halogen, a precursor or a large ligand, or was on Mo or a compound.", "In all 26 whole reactions that were checked against tabulated enthalpies (of metal halides, carbonyls and RuO₄), all four methods put the way from the gaseous precursor to the film too far uphill, by a mean 1.6 to 1.9 eV a molecule (47% to 57% of the mean size). Their spread doesn't show this error, and how it's shared among the steps is unknown.", "A random 75 early fragments were searched again, about three times as hard and from another seed. In rev-vdW-DF2 that found a state over 0.1 eV lower (3% of a mean formation energy) in 6 of them, by at most 0.8 eV. The larger ones among them had had about 50 to 65 starts on PET-MAD, where later ones have 112."], "first_starts_that_became_something_else_on_PET-MAD": {"Hf([CH]1[CH][CH]2[CH][C]1[CH2]2)(MeCp)*": 3, "HfH(cyclo[C(CH2)CHCHCHCH])(cyclo[C(CH3)CCHCHCH])*": 1}, "formation_energy_eV": {"reaction": "Hf(solid) + 12 CH4(g) → Hf(cyclo[C(CH2)CHCHCHCH])(MeCp)* + 17.5 H2(g)", "rev-vdW-DF2": 9.46, "r²SCAN+rVV10": 10.39, "optB88-vdW": 9.14, "RPBE": 13.26, "range": "4.12 eV, 39% of their mean size (1.25 eV without RPBE)", "signs": "agree"}, "in_rev-vdW-DF2": {"bonded": "Hf to 4 Hf and 1 N; C to 1 Hf (×7)", "bonds_to_the_slab_Å": {"Hf1–N(s)": [2.12], "Hf1–Hf(s)": [3.09, 3.13, 3.14, 3.15], "C2–Hf(s)": [2.5], "C5–Hf(s)": [2.87], "C6–Hf(s)": [2.75], "C8–Hf(s)": [2.81], "C10–Hf(s)": [2.81], "C12–Hf(s)": [2.75], "C23–Hf(s)": [2.71]}, "own_bonds_Å": {"Hf1–C2": 2.26, "Hf1–H3": 2.27, "Hf1–H4": 2.27, "C2–C5": 1.47, "C5–C6": 1.43, "C6–C8": 1.44, "C8–C10": 1.41, "C5–C12": 1.43, "C10–C12": 1.44, "Hf1–C18": 2.56, "C14–C18": 1.5, "Hf1–C19": 2.54, "C18–C19": 1.42, "Hf1–C21": 2.47, "C19–C21": 1.42, "Hf1–C23": 2.43, "C21–C23": 1.44, "Hf1–C25": 2.47, "C18–C25": 1.42, "C23–C25": 1.44}, "bader_charge_e": -0.8, "bader_charges_e": {"Hf1": 1.23, "C2": -0.54, "C5": -0.04, "C6": -0.2, "C8": -0.15, "C10": -0.15, "C12": -0.21, "C14": 0.03, "C18": -0.11, "C19": -0.15, "C21": -0.16, "C23": -0.32, "C25": -0.17}, "work_function_eV": {"clean": 2.87, "with_it": 2.98}, "d_band_centre_of_the_bonded_atoms_when_clean_eV": 1.44, "largest_move_of_a_slab_atom_Å": 0.23, "wavenumbers_cm-1": "41 66 67 74 81 98 115 122 131 160 177 189 230 250 262 284 327 347 353 363 520 573 585 594 604 623 630 652 707 718 724 744 799 801 815 835 869 911 916 956 980 984 992 1006 1010 1014 1034 1059 1088 1197 1199 1213 1217 1320 1322 1341 1364 1365 1370 1372 1389 1430 1434 1448 1470 2648 2714 2929 2935 2980 3007 3046 3047 3096 3111 3113 3134 3147", "poses_and_their_eV_above_it_on_the_structures_mesh": [["Hf to 4 Hf and 1 N; C to 1 Hf (×7)", 0.0], ["Hf to 4 Hf and 1 N; C to 1 Hf (×3); H to 1 Hf", 0.7], ["Hf to 4 Hf and 1 N; C to 1 Hf (×3); H to 1 Hf", 0.75], ["Hf to 4 Hf and 1 N; C to 1 Hf (×3); H to 1 Hf (×2)", 0.88], ["Hf to 4 Hf and 1 N; C to 1 Hf (×3); H to 1 Hf (×2)", 0.93]], "structure_Å": "Hf1 0.00 0.00 2.06; C2 1.14 1.90 2.48; H3 1.72 1.11 3.03; H4 0.16 2.05 3.02; C5 1.90 3.16 2.49; C6 3.32 3.29 2.47; H7 4.01 2.48 2.73; C8 3.64 4.69 2.51; H9 4.64 5.11 2.66; C10 2.44 5.42 2.50; H11 2.34 6.49 2.66; C12 1.35 4.48 2.47; H13 0.31 4.71 2.73; C14 -1.53 0.72 5.22; H15 -0.65 1.20 5.67; H16 -2.10 1.49 4.69; H17 -2.17 0.36 6.05; C18 -1.15 -0.40 4.31; C19 0.07 -1.14 4.34; H20 0.90 -0.95 5.01; C21 0.04 -2.13 3.32; H22 0.80 -2.88 3.13; C23 -1.23 -2.01 2.64; H24 -1.70 -2.83 2.07; C25 -1.95 -0.93 3.26; H26 -2.97 -0.63 3.02; Hf(s) -2.00 1.20 -0.04; Hf(s) 1.18 1.96 -0.02; Hf(s) -1.18 -1.97 -0.07; Hf(s) 2.01 -1.21 -0.04; N(s) 0.02 0.02 -0.06; Hf(s) 4.26 2.74 -0.06; Hf(s) 3.50 5.82 -0.07; Hf(s) 0.42 5.04 -0.06"}, "notes_on_the_results": {"doubts": ["It has a ring that lies on the slab, and holds its Hf by only one carbon, so it's well on the way to splitting."]}, "run_times": ["a search for a fragment's poses with the learned potential PET-MAD (146 atoms): 1,289 s on 16 vCPUs (Intel Xeon).", "relaxations with a learned potential, and not DFT (146 atoms): 38 s on one shared H100.", "rev-vdW-DF2 relaxation of a slab, 6 runs (120 to 146 atoms): 125 to 1,566 s each on 16 vCPUs (AMD EPYC, Intel Xeon).", "a run of the DFT code that needed more memory, 2 runs (120 to 146 atoms): 308 to 1,107 s each on 16 vCPUs (AMD EPYC, Intel Xeon).", "rev-vdW-DF2 single point on a slab, with a search for lower electronic states, 2 runs (120 to 146 atoms): 928 to 944 s each on 32 vCPUs (AMD EPYC, Intel Xeon).", "r²SCAN+rVV10 single point on a slab, with a search for lower electronic states, 2 runs (120 to 146 atoms): 899 to 977 s each on 16 vCPUs (Intel Xeon).", "optB88-vdW single point on a slab, with a search for lower electronic states, 2 runs (120 to 146 atoms): 219 to 290 s each on 16 vCPUs (AMD EPYC).", "RPBE single point on a slab, with a search for lower electronic states, 2 runs (120 to 146 atoms): 162 to 308 s each on 16 vCPUs (AMD EPYC, Intel Xeon).", "rev-vdW-DF2 single point on a slab, with a search for lower electronic states (120 atoms): 70 s on 16 vCPUs (AMD EPYC).", "rev-vdW-DF2 force constants of an adsorbate by finite differences in the DFT code, 5 runs (146 atoms): 1,528 to 4,612 s each on 16 vCPUs (AMD EPYC, Intel Xeon)."]}